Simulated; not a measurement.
{"formula": "Fr2PdTe2", "space_group": "Immm", "property": "band gap", "method": {"name": "HSE06, without phonons or spin–orbit coupling, but for the values that name the coupling", "program": "dft", "known_error": "In our tests on nine compounds of Pd, Pt or Ir without moments, none an oxide, fluoride or chloride, HSE06 missed the measured gap by 0.3 eV on average, either way."}, "notes": ["HSE06's band edges were sought on its k-mesh, at points where the ground state's bands lie at or near their edges, and where its own levels pointed to a narrower gap. So a place that symmetry doesn't fix is usually taken from those bands, and is only rough.", "The change that spin–orbit coupling makes to the gap is from HSE06 made self-consistent with it.", "Coordinates of k are in the reciprocal axes of the conventional cell.", "The remaining notes are on the crystal's structure and ground state.", "Nearly all the compounds of Fr from which the hull is built are copies of like elements' compounds, so a missing competing phase is likelier than usual."], "structure": {"cell": {"a": 4.092, "b": 8.4, "c": 11.405}, "sites": [["Fr", "4i", 0, 0, 0.3044], ["Pd", "2b", 0, 0.5, 0.5], ["Te", "4g", 0, 0.2044, 0]], "relaxed_in": "r²SCAN+rVV10", "starting_structure": "a guess, made by putting other elements into another crystal's structure, with its cell estimated from like compounds, by learned potentials and a fit to DFT's volumes"}, "values": {"band_gap_eV": 1.27, "gap_type": "indirect", "valence_top_at": "Γ", "conduction_bottom_at": "near k = (0.26, 0.51, 0)", "least_direct_gap_eV": 2.01, "least_direct_gap_at": "near k = (0.19, 0, 1)", "band_gap_with_spin_orbit_eV": 1.12, "least_direct_gap_with_spin_orbit_eV": 1.95}, "ground_state": {"method": "r²SCAN+rVV10", "program": "dft", "energy_above_hull_meV_per_atom": 0, "band_gap_eV": 0.92, "band_gap_with_spin_orbit_eV": 0.85, "magnetic_order": "none"}, "run_times": {"this_property": ["HSE06 single point with band energies, 2 runs (5 atoms): 9 s (24 k-points, bands at 3 k-points) and 15 s (135 k-points, bands at 9 k-points) on 16 vCPUs.", "HSE06 single point (5 atoms, 135 k-points): 16 s on 16 vCPUs (Intel Xeon).", "HSE06+SOC single point with band energies (5 atoms, 24 k-points, bands at 3 k-points): 12 min on 32 vCPUs (AMD EPYC).", "Together these used 6.4 vCPU-hours."]}}